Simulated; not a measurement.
{"formula": "Mg3SbN", "space_group": "Pm-3m", "property": "Mössbauer parameters", "of": {"nucleus": "121Sb"}, "method": {"name": "r²SCAN", "program": "dft", "known_error": "In our tests its isomer shifts missed 16 measured ones by 0.5 mm/s on average, and its quadrupole couplings missed 83 measured ones of various elements, three of them Sb's, by 10% in the median."}, "notes": ["The parameters are for atoms at rest. Velocities are for the γ ray of 37.13 keV.", "The isomer shift is against InSb, from the density at the nucleus by a straight line that is fitted to the measured shifts of 16 sites. In our tests that line put InSb itself at +0.47 mm/s, and not at zero. How well it ranks similar crystals hasn't been tested.", "The values leave out spin–orbit coupling.", "The remaining notes are on the crystal's structure and ground state.", "The gap in r²SCAN is typically 20 to 30% too narrow, by our tests.", "With spin–orbit coupling a gap in r²SCAN is usually too narrow, so it needn't be nearer the real one than the gap without."], "values": {"sites": {"Sb": {"isomer_shift_mm_per_s": 1.64, "quadrupole_coupling_mm_per_s": 0}}}, "structure": {"cell": {"a": 4.344}, "sites": [["Mg", "3c", 0, 0.5, 0.5], ["Sb", "1a", 0, 0, 0], ["N", "1b", 0.5, 0.5, 0.5]], "relaxed_in": "r²SCAN", "starting_structure": "a calculated one from the Materials Project"}, "ground_state": {"method": "r²SCAN", "program": "dft", "energy_above_hull_meV_per_atom": 0, "magnetic_order": "none"}, "notes_on_the_results": {"notes": ["By Löwdin's projections, Sb's valence shell holds 1.80 s and 5.06 p electrons. These counts move charge from anions to cations, so they compare only between sites with like neighbours, and to about 0.03 electron. In a few test crystals an s electron was worth about −19 mm/s of shift, and a p electron +1."]}, "run_times": {"this_property": ["r²SCAN single point with electric field gradients (5 atoms, 500 k-points): 4 s on 4 vCPUs (AMD EPYC).", "r²SCAN single point (5 atoms, 500 k-points): 3 s on 4 vCPUs (AMD EPYC).", "Together these used 28 vCPU-seconds."]}}